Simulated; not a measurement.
{"formula": "SrCaMgSbAs", "space_group": "Cmc2_1", "property": "point defect", "of": {"defect": "Sb vacancy"}, "method": {"name": "HSE06 supercell at one k-point, with the atoms held where r²SCAN+rVV10 left them after a search in PBEsol, and corrected for its size", "program": "VASP 6.6.1, with our DFT code for the band gap and the permittivities, and pydefect 0.10.1 for the correction", "known_error": "Seven anion vacancies' levels were 0.5 eV from measured ones on average."}, "notes": ["Charges from +3 to −1 were calculated, in a supercell of 50 atoms whose images lie 11.7 Å apart. There, at one mean-value k-point, away from Γ, VASP relaxed eleven defect structures with PBEsol, and then, with r²SCAN+rVV10, the best at each charge that the defect held. A relaxation stops, often at its first step in the second functional, once it is predicted to gain under 4 meV more in the first or 8 meV in the second, and that gain is counted. One that runs out of steps may have up to 50 meV left. The size correction (after Kumagai and Oba) uses a static permittivity of 13.5 to 15.1 by axis.", "The remaining notes are on the crystal's structure and ground state.", "The gap in r²SCAN+rVV10 is typically 20 to 30% too narrow, by our tests.", "With spin–orbit coupling a gap in r²SCAN+rVV10 is usually too narrow, so it needn't be nearer the real one than the gap without."], "structure": {"cell": {"a": 4.494, "b": 17.094, "c": 7.605}, "sites": [["Sr", "4a", 0, 0.2106, 0], ["Ca", "4a", 0, 0.0344, 0.3557], ["Mg", "4a", 0, 0.4036, 0.1879], ["Sb", "4a", 0, 0.4348, 0.5639], ["As", "4a", 0, 0.1676, 0.5975]], "relaxed_in": "r²SCAN+rVV10", "starting_structure": "a calculated one from the Open Quantum Materials Database"}, "values": {"host_band_gap_eV": 1.56, "stable_charges": [2, 1, 0], "transition_levels": [{"charges": "+2/+1", "above_valence_band_eV": 0.46, "below_conduction_band_eV": 1.1}, {"charges": "+1/0", "above_valence_band_eV": 1.52, "below_conduction_band_eV": 0.04}]}, "ground_state": {"method": "r²SCAN+rVV10", "program": "our DFT code", "energy_above_hull_meV_per_atom": 0, "magnetic_order": "none"}, "notes_on_the_results": {"notes": ["VASP then ran HSE06 on five of the defect's structures and on the perfect cell, with the atoms held. Those are the states that were stable in r²SCAN or might become so, and the hybrid hasn't tested any other charge. The valence-band top is the perfect cell's highest level, moved by r²SCAN's step from its k-point to the true top, and the gap of 1.6 eV is HSE06's by our DFT code. These values leave out spin–orbit coupling, which narrows the ground state's gap by 0.14 eV.", "As the Fermi level rises through the gap, the defect's charge goes from +2 to +1, then 0. (+2/+1) lies 0.46 eV above the valence-band top and 1.10 eV below the conduction-band bottom. (+1/0) lies 1.52 eV above the valence-band top and 0.04 eV below the conduction-band bottom. No negative state was found to be stable in the gap (though the crossing (0/−1) lies only 0.27 eV inside the conduction band).", "Counting from the valence-band top, the study from r²SCAN+rVV10's energies, in the same gap, has (+2/+1) at 0.45 eV; (+1/0) at 1.42 eV.", "At a charge of +2, with one unpaired electron, its 2 nearest Mg (at first 2.91 Å away) move about 0.15 Å outwards, its 4 nearest Ca (at first 3.20 to 3.23 Å away) move about 0.1 Å outwards, and its 2 nearest Sr (at first 3.39 Å away) move about 0.15 Å outwards. At a charge of +1, its 2 nearest Mg (at first 2.91 Å away) move about 0.1 Å inwards, its 4 nearest Ca (at first 3.20 to 3.23 Å away) move about 0.05 Å outwards, and its 2 nearest Sr (at first 3.39 Å away) move about 0.05 Å outwards. At a charge of 0, with one unpaired electron and 49% of the atoms' spin on two Mg, two Sr and one As, its 2 nearest Mg (at first 2.91 Å away) move about 0.1 Å inwards, its 4 nearest Ca (at first 3.20 to 3.23 Å away) move about 0.05 Å inwards, and its 2 nearest Sr (at first 3.39 Å away) move by under 0.05 Å on average."]}, "run_times": {"this_property": ["Our DFT code, r²SCAN single point, 2 runs (10 atoms): 16 s (45 k-points) and 40 s (160 k-points) on 4 vCPUs (Intel Xeon).", "Our DFT code, r²SCAN single point with band energies, 2 runs (10 atoms, 45 k-points): 20 s (bands at 8 k-points) and 54 s (bands at 62 k-points) on 4 vCPUs (Intel Xeon).", "Our DFT code, HSE06 single point with band energies (10 atoms, 48 k-points, bands at 1 k-point): 2.4 min on 16 vCPUs (Intel Xeon).", "Our DFT code, r²SCAN single point with band energies (10 atoms, 80 k-points, bands at 4 k-points): 21 s on 4 vCPUs (Intel Xeon).", "Our DFT code, r²SCAN DFPT Γ-point phonons, permittivity and Born charges with their ground state (10 atoms, 80 k-points, further k-points of its own for the field's response): 56 s on 16 vCPUs (AMD EPYC).", "pydefect, finite-size charge corrections, 16 runs: 2 to 3 s each on 4 vCPUs (AMD EPYC), summing to 39 s.", "Its runs, timed or not, include those on the perfect crystal, and the semilocal search for the defect's structures."]}}